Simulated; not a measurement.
{"formula": "SrAg2InGa", "space_group": "Imm2", "property": "electric field gradients and quadrupole couplings", "method": {"name": "r²SCAN", "program": "dft", "known_error": "In our tests on 74 crystals, 83 quadrupole couplings of various elements lay typically 10% from the measured ones, and within 25% four times in five, though small ones can be far off."}, "notes": ["The gradients are for atoms at rest. Vzz is the tensor's principal value of largest size. A coupling is the size of eQVzz/h, for the isotope's tabulated quadrupole moment Q (Stone, IAEA, INDC(NDS)-0833, 2021). A site's number counts its element's sites in the structure's order.", "Spin–orbit coupling is left out, which can move the gradients at and beside In. In our tests it moved some heavy elements' by next to nothing, and Bi's in Bi₂Se₃ by over half."], "caution": "Some of these results are doubtful; see the notes after them.", "structure": {"cell": {"a": 4.51, "b": 4.599, "c": 11.389}, "sites": [["Sr", "2a", 0, 0, 0], ["Ag", "2a", 0, 0, 0.3888], ["Ag", "2b", 0, 0.5, 0.7323], ["In", "2b", 0, 0.5, 0.2498], ["Ga", "2a", 0, 0, 0.6139]], "relaxed_in": "r²SCAN", "starting_structure": "a calculated one from the Alexandria database"}, "values": {"sites": {"Sr": {"Vzz_1e21_V_per_m2": -2.37, "asymmetry": 0.41, "isotope": "87Sr", "quadrupole_coupling_size_MHz": 17.5, "highest_NQR_line_MHz": 2.87}, "Ag1": {"Vzz_1e21_V_per_m2": 8.13, "asymmetry": 0.34}, "Ag2": {"Vzz_1e21_V_per_m2": 5.24, "asymmetry": 0.99}, "In": {"Vzz_1e21_V_per_m2": 4.34, "asymmetry": 0.72, "isotope": "115In", "quadrupole_coupling_size_MHz": 81.0, "highest_NQR_line_MHz": 12.9}, "Ga": {"Vzz_1e21_V_per_m2": -1.07, "asymmetry": 0.16, "Vzz_axis": "along a", "isotope": "69Ga", "quadrupole_coupling_size_MHz": 4.41, "highest_NQR_line_MHz": 2.21}}}, "ground_state": {"method": "r²SCAN", "program": "dft", "energy_above_hull_meV_per_atom": 27, "magnetic_order": "none"}, "notes_on_the_results": {"notes": ["By Löwdin's projections, Ga's p orbital along the axis of Vzz holds 0.81 electrons, and the two across it 0.85 each on average. These counts move charge from anions to cations, so they compare only between sites with like neighbours, and to about 0.03 electron. In our tests an imbalance of under 0.2 electron followed the gradient poorly.", "At Sr, Ag1, Ag2 and In, a coarser mesh of k-points may change the gradient by up to a quarter, or by 0.04 × 10²¹ V/m² where it is small.", "Where the asymmetry is near 1, Vzz's sign and axis say little."]}, "run_times": {"this_property": ["r²SCAN single point with electric field gradients (5 atoms, 3,600 k-points): 27 s on 16 vCPUs (AMD EPYC).", "r²SCAN single point with electric field gradients (5 atoms, 1,600 k-points): 49 s on 4 vCPUs (AMD EPYC).", "r²SCAN single point (5 atoms, 864 k-points): 45 s on 4 vCPUs (AMD EPYC).", "Together these used 13 vCPU-minutes."]}}